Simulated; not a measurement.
{"formula": "Al2O3", "space_group": "R-3c", "property": "a dopant's or impurity's charge states, levels and formation energy", "of": {"defect": "La on Al's site"}, "series": ["Guests on Al's site in Al2O3 (R-3c)", "La on Al's site in different crystals"], "results": {"r²SCAN": {"method": {"name": "r²SCAN supercell at one k-point, searched from several starting structures in PBEsol, corrected for its size, and set against HSE06's band edges, with the energies of the states that are stable or nearly so from a larger supercell of 190 atoms", "program": "VASP 6.6.1 for the supercells and the alignment of the band edges, and our DFT code for the host's permittivities, gap in HSE06 and competing phases, with our own scripts for the search, the relaxations and the size correction", "known_error": "As it's run here, against 16 measured levels of s and p elements on a site (12 in Si or Ge), this method was 0.09 eV off on average, or 7% of the gap (34% at worst), where guessing mid-gap is 31% off. That passed our mark. It gave no value for 2 more. The tests of the method as it's run here weren't blind: the calculation, and our rules for which values count, were refined after results on those cases had been seen, though nothing was fitted to them. Localised holes have come out as much as 0.8 eV too deep, which for Zn in Ga₂O₃ was 108% of the measured depth. Formation energies were checked only for 8 interstitial 3d metals in Si, and were 0.43 eV (16%) from measured ones on average, and mostly too low.", "formation_energies": "They are VASP's, all raised by 0.03 eV, which is our DFT code's difference from it on single points at a charge of 0, each with its own elements. That is because VASP's PAW files here are lighter."}, "values": {"host_band_gap_in_HSE06_eV": 8.11, "stable_charges": [1, 0], "transition_levels": [{"charges": "+1/0", "rests_on": "the carrier's orbital in the distorted cell without it, which avoids self-interaction", "above_valence_band_eV": 1.5, "below_conduction_band_eV": 6.61, "kind": "hole localised at the defect"}], "formation_energy_with_fermi_level_at_valence_band_top_eV": {"+1": 3.47, "0": 4.97, "-1": 14.05}, "formation_energy_with_fermi_level_in_mid_gap_eV": 4.97, "growth_for_these_energies": {"favours_the_defect": "most", "chemical_potentials_from_elements_at_0_K_eV": {"La": -1.62, "Al": -0.1}, "in_equilibrium_with": ["solid LaAlO₃ from the Materials Project"]}, "unpaired_electrons": {"+1": 1, "0": 0}, "capture_of_a_carrier": {"charge_before": 1, "captures": "electron", "zero_phonon_line_eV": 6.61, "relaxation_energy_eV": 1.59, "mean_phonon_energy_meV": 89, "huang_rhys_factor": 17.8, "classical_barrier_to_nonradiative_capture_eV": 3.98, "emission_peak_if_radiative_eV": 5.03, "emission_width_at_300_K_eV": 0.91}}, "bader_charges": {"method": "Bader's partition of r²SCAN's density in our DFT code, on VASP's structures and spins, in units of e. They are usually much smaller than formal charges.", "by_the_cell's_charge": {"0": {"guest": 2.05, "atom_that_it_replaces": 2.6, "nearest_neighbours": [{"element": "O", "count": 6, "mean_charge": -1.65, "in_the_perfect_crystal": -1.73}]}}}, "second_code": {"method": "Our DFT code repeated the stable states in r²SCAN as single points on VASP's structures and spins, with its own PAW files and its own energies of the elements. It then searched each for a lower electronic state, with the spin free and the atoms held. The structures, the band edges, any change in a larger supercell and any hydrogen-like estimate are taken from the first calculation, so those aren't checked. For a localised carrier only the closed shell at its structure was repeated, since its energy is taken from that.", "levels_above_valence_band": {"(+1/0)": {"VASP_eV": 1.5, "dft_eV": 1.48, "difference_as_percent_of_the_gap": -0.2}}, "formation_energy_from_the_elements_in_mid_gap": {"VASP_eV": 3.42, "dft_eV": 3.45, "difference_as_percent": 0.9}, "search_by_charge": {"0": "It found no state more than 0.05 eV lower."}}}, "HSE06": {"method": {"name": "HSE06 supercell at one k-point, with the atoms relaxed from where r²SCAN left them after a search in PBEsol, and corrected for its size, with r²SCAN's changes of energy in a larger supercell of 190 atoms", "program": "Our DFT code, after the semilocal runs in VASP 6.6.1, with our own scripts for the search, the relaxations and the size correction", "known_error": "As it's run here, against 18 measured levels of s and p elements on a site (13 in Si or Ge), this method was 0.08 eV off on average, or 9% of the gap (36% at worst), and mostly too high, where guessing mid-gap is 32% off. That passed our mark. The tests of the method as it's run here weren't blind: the calculation, and our rules for which values count, were refined after results on those cases had been seen, though nothing was fitted to them. It usually binds a localised hole less deeply than the study in r²SCAN does."}, "values": {"host_band_gap_eV": 8.12, "stable_charges": [2, 1, 0], "transition_levels": [{"charges": "+2/+1", "above_valence_band_eV": 0.5, "below_conduction_band_eV": 7.62}, {"charges": "+1/0", "above_valence_band_eV": 0.71, "below_conduction_band_eV": 7.41}], "capture_of_a_carrier": {"charge_before": 1, "captures": "electron", "zero_phonon_line_eV": 7.41, "relaxation_energy_eV": 1.64, "mean_phonon_energy_meV": 89, "huang_rhys_factor": 18.5, "classical_barrier_to_nonradiative_capture_eV": 5.07, "emission_peak_if_radiative_eV": 5.77, "emission_width_at_300_K_eV": 0.93}}}, "DD-RSH-CAM": {"method": {"name": "DD-RSH-CAM supercell at one k-point, with the atoms relaxed from where r²SCAN left them after a search in PBEsol, and corrected for its size, with r²SCAN's changes of energy in a larger supercell of 190 atoms", "program": "Our DFT code, after the semilocal runs in VASP 6.6.1, with our own scripts for the search, the relaxations and the size correction", "known_error": "As it's run here, against 16 measured levels of s and p elements on a site (13 in Si or Ge), this method was 0.10 eV off on average, or 10% of the gap (42% at worst), and mostly too high, where guessing mid-gap is 31% off. That passed our mark. It gave no value for 2 more. The tests of the method as it's run here weren't blind: the calculation, and our rules for which values count, were refined after results on those cases had been seen, though nothing was fitted to them. Localised holes have come out over 1 eV too deep, which for Li in MgO is over 150% of the measured depth."}, "values": {"host_band_gap_eV": 9.99, "stable_charges": [2, 1, 0], "further_charges_may_be_stable": true, "transition_levels": [{"charges": "+2/+1", "above_valence_band_eV": 1.85, "below_conduction_band_eV": 8.14}, {"charges": "+1/0", "above_valence_band_eV": 1.98, "below_conduction_band_eV": 8.01}], "capture_of_a_carrier": {"charge_before": 1, "captures": "electron", "zero_phonon_line_eV": 8.01, "relaxation_energy_eV": 2.02, "mean_phonon_energy_meV": 84, "huang_rhys_factor": 23.9, "classical_barrier_to_nonradiative_capture_eV": 4.45, "emission_peak_if_radiative_eV": 6.0, "emission_width_at_300_K_eV": 1.01}}}}, "agreement": "The functionals r²SCAN, HSE06 and DD-RSH-CAM agree that this defect can turn positive (a donor level), but not on its charges: in r²SCAN it is stable at a charge of +1 and 0; in HSE06 and DD-RSH-CAM at +2, +1 and 0. A level counts here however deep it is, and needn't dope the crystal. Further charges may be stable in DD-RSH-CAM. Of the levels that can be compared, (+2/+1) differs most: HSE06 and DD-RSH-CAM put it 6% and 19% of the way up their gaps, and differ by 13% of the gap. These results aren't independent: the hybrids start from r²SCAN's structures and spins, or from each other's, and try no other charge, and r²SCAN takes HSE06's band edges.", "formation_energy_from_the_elements_in_mid_gap": {"about": "The guest comes from its element at 0 K, and any atom that it replaces returns to its own, so no compound limits their chemical potentials. The Fermi level is in the middle of HSE06's gap, and each method has its own lowest charge there. The elements have r²SCAN's structures and magnetic orders in each method, but for weak moments and moves worth under 0.05 eV, and any change that r²SCAN found in a larger supercell is added in each. Unless it's noted otherwise, the r²SCAN and rev-vdW-DF2 values are VASP's, shifted by our DFT code's difference from it on single points in r²SCAN. The HSE06 value comes from the same code and supercells as its levels, with no dispersion forces. The rev-vdW-DF2 value comes from single points in VASP on r²SCAN's structures and spins, at each charge within 0.5 eV of the lowest in r²SCAN. HSE06's and rev-vdW-DF2's formation energies haven't been checked against measurements. HSE06's value rests on elemental La, and a hybrid is poorly suited to a metal with partly filled d bands.", "r²SCAN": {"program": "VASP, shifted towards our DFT code", "charge": 0, "energy_eV": 3.45}, "HSE06": {"program": "our DFT code", "charge": 0, "energy_eV": 3.28, "by_charge_with_fermi_level_at_valence_band_top_eV": {"+2": 2.07, "+1": 2.57, "0": 3.28}}, "rev-vdW-DF2": {"program": "VASP, shifted towards our DFT code", "charge": 0, "energy_eV": 3.55}, "agreement": {"on_the_sign": "they agree", "spread_eV": 0.27, "spread_as_percent_of_the_mean_size": 8}}, "explaining_quantities": {"about": "These are for the first supercell, and the charges that came out stable, except those whose energy is only an estimate. Each functional relaxes from the last one's structure, and stops once it's predicted to gain under 8 meV more (16 in r²SCAN, after its first step), so distances may be a few hundredths of an Å off its own minimum, or still the last one's. One k-point can split bonds that should be equal, by as much as 6% for a soft centre in a narrow gap, and so a splitting of that size doesn't show a real distortion. A guest's move off its site may be false too. Orbitals are Kohn–Sham ones at the supercell's one k-point, which misses the band edges, and count from that functional's own valence-band top with no correction for the cell's charge, so they aren't transition levels. The nearest atoms needn't all be bonded.", "host_band_edges_on_r²SCAN's_structure_with_the_mean_potentials_aligned": {"r²SCAN": {"valence_band_top_eV": 0.0, "conduction_band_bottom_eV": 7.15}, "HSE06": {"valence_band_top_eV": -0.88, "conduction_band_bottom_eV": 7.23}}, "host_static_permittivity_in_r²SCAN_principal_values": [9.4, 9.4, 11.4], "r²SCAN": {"moments_and_shares": "within VASP's atomic spheres", "nearest_atoms_of_the_replaced_atom_Å": {"O": [1.86, 1.86, 1.86, 1.97, 1.97, 1.97]}, "by_charge": {"+1": {"nearest_atoms_Å": {"O": [2.13, 2.14, 2.2, 2.45, 2.45, 2.49]}, "guest_off_its_site_Å": 0.54, "largest_move_of_a_host_atom_Å": 0.59, "percent_of_the_trapped_carrier_on_the_guest": 8}, "0": {"nearest_atoms_Å": {"O": [2.13, 2.14, 2.14, 2.49, 2.5, 2.5]}, "guest_off_its_site_Å": 0.56, "largest_move_of_a_host_atom_Å": 0.47, "the_cell's_moment_μB": 0, "highest_filled_orbital": {"eV": 0.67, "percent_on_the_guest": 11}, "lowest_empty_orbital": {"eV": 7.57, "percent_on_the_guest": 92}}}}, "HSE06": {"moments_and_shares": "Hirshfeld's and Voronoi's, in our DFT code", "nearest_atoms_of_the_replaced_atom_Å": {"O": [1.86, 1.86, 1.86, 1.97, 1.97, 1.97]}, "by_charge": {"+2": {"nearest_atoms_Å": {"O": [2.14, 2.21, 2.21, 2.43, 2.45, 2.45]}, "guest_off_its_site_Å": 0.53, "largest_move_of_a_host_atom_Å": 0.56, "the_cell's_moment_μB": 2, "moment_on_the_guest_μB": 0.08, "highest_filled_orbital": {"eV": 0.09, "percent_on_the_guest": 5}, "lowest_empty_orbital": {"eV": 1.9, "percent_on_the_guest": 5}}, "+1": {"nearest_atoms_Å": {"O": [2.13, 2.13, 2.2, 2.45, 2.45, 2.49]}, "guest_off_its_site_Å": 0.55, "largest_move_of_a_host_atom_Å": 0.59, "the_cell's_moment_μB": 1, "moment_on_the_guest_μB": 0.04, "highest_filled_orbital": {"eV": 0.38, "percent_on_the_guest": 7}, "lowest_empty_orbital": {"eV": 2.29, "percent_on_the_guest": 5}}, "0": {"nearest_atoms_Å": {"O": [2.12, 2.13, 2.13, 2.47, 2.48, 2.48]}, "guest_off_its_site_Å": 0.55, "largest_move_of_a_host_atom_Å": 0.46, "the_cell's_moment_μB": 0, "highest_filled_orbital": {"eV": 0.65, "percent_on_the_guest": 8}, "lowest_empty_orbital": {"eV": 9.1, "percent_on_the_guest": 6}}}}, "DD-RSH-CAM": {"moments_and_shares": "Hirshfeld's and Voronoi's, in our DFT code", "nearest_atoms_of_the_replaced_atom_Å": {"O": [1.86, 1.86, 1.86, 1.97, 1.97, 1.97]}, "by_charge": {"+4": {"is_settled": false, "nearest_atoms_Å": {"O": [2.17, 2.22, 2.3, 2.38, 2.46, 2.5, 2.63, 2.71]}, "guest_off_its_site_Å": 0.66, "largest_move_of_a_host_atom_Å": 0.98, "the_cell's_moment_μB": 0, "highest_filled_orbital": {"eV": -0.1, "percent_on_the_guest": 3}, "lowest_empty_orbital": {"eV": 7.96, "percent_on_the_guest": 12}}, "+2": {"nearest_atoms_Å": {"O": [2.15, 2.24, 2.24, 2.43, 2.47, 2.48]}, "guest_off_its_site_Å": 0.54, "largest_move_of_a_host_atom_Å": 0.59, "the_cell's_moment_μB": 2, "moment_on_the_guest_μB": 0.03, "highest_filled_orbital": {"eV": 0.17, "percent_on_the_guest": 6}, "lowest_empty_orbital": {"eV": 4.69, "percent_on_the_guest": 3}}, "+1": {"nearest_atoms_Å": {"O": [2.14, 2.14, 2.23, 2.45, 2.45, 2.5]}, "guest_off_its_site_Å": 0.54, "largest_move_of_a_host_atom_Å": 0.63, "the_cell's_moment_μB": 1, "moment_on_the_guest_μB": 0.02, "highest_filled_orbital": {"eV": 0.38, "percent_on_the_guest": 7}, "lowest_empty_orbital": {"eV": 5.14, "percent_on_the_guest": 3}}, "0": {"nearest_atoms_Å": {"O": [2.12, 2.13, 2.14, 2.48, 2.48, 2.48]}, "guest_off_its_site_Å": 0.54, "largest_move_of_a_host_atom_Å": 0.46, "the_cell's_moment_μB": 0, "highest_filled_orbital": {"eV": 0.59, "percent_on_the_guest": 8}, "lowest_empty_orbital": {"eV": 11.08, "percent_on_the_guest": 1}}}}}, "structure": {"host": {"relaxed_in": "r²SCAN", "relaxed_by": "our DFT code", "cell": {"a": 4.759, "c": 12.996}, "sites": [["Al", "12c", 0, 0, 0.1481], ["O", "18e", 0.3064, 0, 0.25]], "starting_structure": "a measured one from the Crystallography Open Database"}, "defect_in_r²SCAN": {"supercell_vectors_Å": [[-4.759, -8.244, 0.0], [-9.519, 0.0, 0.0], [-4.759, -2.748, -8.664]], "the_16_nearest_atoms_from_the_guest_by_charge_Å": {"+1": [["O", -2.1, 0.18, -0.31], ["O", 1.09, 1.81, -0.3], ["O", 0.93, -1.96, -0.34], ["O", 1.5, 0.11, 1.93], ["O", -0.75, -1.3, 1.94], ["O", -0.84, 1.36, 1.91], ["O", 1.56, -0.06, -2.33], ["O", -0.93, -1.25, -2.36], ["O", -0.75, 1.5, -2.35], ["Al", -0.03, -2.77, 1.15], ["Al", 2.39, 1.5, 1.08], ["O", -1.45, -2.65, -0.3], ["O", 3.03, 0.17, -0.29], ["Al", -2.48, 1.45, 1.07], ["Al", 2.48, -1.38, -1.21], ["Al", -2.52, -1.35, -1.18]], "0": [["O", 0.98, -1.87, -0.29], ["O", 1.13, 1.79, -0.29], ["O", -2.12, 0.1, -0.29], ["O", 1.54, 0.07, 1.96], ["O", -0.72, -1.37, 1.96], ["O", -0.83, 1.31, 1.96], ["O", -0.89, -1.34, -2.33], ["O", 1.6, -0.09, -2.34], ["O", -0.73, 1.44, -2.33], ["Al", 0.03, -2.82, 1.09], ["Al", 2.43, 1.44, 1.09], ["Al", -2.47, 1.39, 1.09], ["O", 3.06, 0.13, -0.27], ["O", -1.43, -2.71, -0.27], ["Al", 2.48, -1.42, -1.16], ["Al", -2.48, -1.43, -1.16]]}}}, "notes": {"on all the methods": ["Charges from +4 to −2 were calculated, in a supercell of 80 atoms whose images lie 9.5 Å apart. There, at one mean-value k-point, away from Γ, VASP relaxed 48 defect structures with PBEsol, and then, with r²SCAN, the best at each charge that the defect held. A relaxation stops, often at its first step in the second functional, once it is predicted to gain under 4 meV more in the first or 8 meV in the second (16 after its first step), and that gain is counted. One that runs out of steps may have up to 50 meV left. The size correction (after Kumagai and Oba) uses a static permittivity of 9.4 to 11.4 by axis. Of the structures in PBEsol, 8 began from random distortions, at charges of +1 and 0. Where PBEsol left other forms near the best there, the lowest few were relaxed in r²SCAN too. That stage found no clearly lower state that is counted.", "An electron that might trap itself beside it wasn't sought.", "Only the nearest neighbours are listed, so longer bonds may be left out.", "Every value leaves out spin–orbit coupling, which in r²SCAN hardly changes the host's gap.", "The host was relaxed with its symmetry kept. On a coarser k-mesh that both codes took, VASP's gap with the supercell's PAW files differs from our DFT code's in HSE06 by −0.025 eV (−0.3%), and in DD-RSH-CAM by −0.117 eV (−1.2%). The conduction-band bottom is set by our DFT code's gap, so depths below it from VASP's cells would change by as much against VASP's own.", "DD-RSH-CAM's share of exact exchange comes from the electronic permittivity in r²SCAN, and wasn't made self-consistent. Fitted to the screening in the random-phase approximation on r²SCAN's bands, its inverse range is 1.56 Å⁻¹.", "The search can still miss a lower structure. In 91 settled defects of a random sample, twelve further random starting structures at each charge that they held lowered the least energy at some Fermi level by over 0.1 eV in 11, in r²SCAN's first supercell. The median of those falls was 0.4 eV (17% of the gap), and the largest 1.9 eV. Counting unstable charges too, 27 of 424 states fell by over 0.1 eV. This record's values include no such further random structures.", "To scale any error here, 0.1 eV is 1.2% of this crystal's gap in HSE06. The tests and other runs of ours that the methods' notes cite mostly used earlier builds of the programs."], "on r²SCAN": ["Aligned by the mean electrostatic potential, HSE06's valence-band top lies 0.88 eV below r²SCAN's, and its conduction-band bottom 0.07 eV above r²SCAN's, whose gap is 7.15 eV with the supercell's settings. Unless it is said below, a deep level stays put while those edges move, so its depth changes by that edge's shift.", "With r²SCAN, VASP also relaxed the states that are stable or nearly so in a larger supercell, of 190 atoms whose images lie 12.7 Å apart, and corrected them likewise. That changed their energies by +0.03 eV at +1, +0.12 eV at +1 with the hole trapped and −0.19 eV at 0. The results include those changes, while the structures are the first cell's. Any other charge takes the change of the nearest one that was repeated without a trapped carrier. Counting from the valence-band top, the first cell alone gave (+1/0) at 1.80 eV. A still larger cell might move (+1/0) and the formation energy by up to as much again, either way.", "At the level (+1/0) the hole is localised on a pair of O that were 2.26 Å apart. Its energy is taken from the orbital that it empties, in the distorted cell with that orbital filled, since r²SCAN would spread it out, and moves with the valence-band top from r²SCAN to HSE06.", "At a charge of 0, it has 6 O at 2.13 to 2.50 Å, where Al had 6 O at 1.86 to 1.97 Å, and lies 0.6 Å off the site. At a charge of +1 the defect has the localised hole. It is shared by two O, which close from 2.26 to 2.08 Å and hold 45% and 34% of its orbital.", "At a charge of +1 the defect can capture an electron from the conduction-band bottom, which frees 6.61 eV. The atoms then move, by 1.6 amu^½ Å in mass-weighted distance, and give 1.59 eV to phonons, so the emission peaks at 5.03 eV. That relaxation includes its change of +0.10 eV from the first supercell to the larger one in r²SCAN, since that cell changed the two charges' energies unequally. Of the first supercell's 1.49 eV, 0.49 eV is the correction for the cell's size, mostly for the ions' polarisation beyond it. The motion and its forces are only those within the cell. By the forces that set off that motion, the phonons' mean energy is 89 meV, and so the Huang–Rhys factor is 18. That makes the band 0.89 eV wide at half its height in the cold, and 0.91 eV at 300 K. The two states' parabolas cross 4.0 eV up, which is the classical barrier to capture without light. Any error in HSE06's gap passes into these energies. Stiff modes rule the phonons' mean energy, so the Huang–Rhys factor is a lower bound. In our tests of an earlier version of this method in GaN, emission peaks were 0.15 to 0.9 eV too low, or 4 to 26% of its gap.", "Where La has a partly filled d or f shell, its levels are less sure, since r²SCAN misplaces such a shell.", "By this method a hole also traps itself in the perfect crystal, by 0.80 eV, so no more than the rest of its depth binds it to the defect.", "O₂ is taken as no richer than at 1000 K and 1 bar, and all else is at 0 K.", "The supercell's shape and volume were held, and the strain around this La reaches its images, so the formation energies may be too high or too low.", "At a charge of −1, where it isn't stable, the last carriers may be the band's own, which only so small a cell holds near the defect. HSE06 often makes so wide a gap too narrow, by a few tenths of an eV or, in the widest, by over 2 eV, so levels may lie further from one edge or both than is given, and one just inside the true gap may be missed. The edges' error also passes into the formation energies of charged states, and of those with a shallow or localised carrier.", "The chemical potentials rest on energies at 0 K in r²SCAN, by our DFT code, of the elements, the host and any competing phases, each relaxed within its symmetry and searched for lower magnetic states in small cells. Those phases were picked from lists of known and predicted crystals by earlier calculations and learned potentials' estimates, so one may have been missed. Unmeasured cells that seem to be only the host with a little of the guest weren't counted.", "The formation energy depends only on the difference between the two chemical potentials, and other pairs may give the same."], "on HSE06": ["Our DFT code then relaxed the perfect cell and seven of the defect's structures in HSE06, on the same lattice. The perfect cell's atoms hardly moved. The valence-band top and the gap of 8.12 eV are HSE06's by our DFT code for the crystal's own cell, whose atoms were relaxed likewise, but on a k-mesh and with its symmetry kept. That widened the gap by 0.01 eV.", "At each structure's end our DFT code searched for a lower electronic state, with the net spin free. The atoms were held in that search, so it can miss a state that is lower only once they have moved. For the states that count it found none more than 0.03 eV lower.", "With r²SCAN, VASP also relaxed the states that are stable or nearly so in a larger supercell, of 190 atoms whose images lie 12.7 Å apart, and corrected them likewise. That changed their energies by +0.12 eV at +1 and −0.19 eV at 0. HSE06 wasn't run in that cell, and its energies at those charges are given the same changes. A still larger cell might move a level by up to as much again, either way. Any other charge takes the change of the nearest one that was repeated without a trapped carrier. Where its own hole is spread and not trapped, that state takes the change of the one without it.", "As the Fermi level rises through the gap, the defect's charge goes from +2 to +1, then 0. (+2/+1) lies 0.50 eV above the valence-band top and 7.62 eV below the conduction-band bottom. (+1/0) lies 0.71 eV above the valence-band top and 7.41 eV below the conduction-band bottom. No negative state was found to be stable in the gap.", "Counting from the valence-band top, the study from r²SCAN's energies, in HSE06's gap of 8.11 eV on r²SCAN's structure, has (+1/0) at 1.50 eV. That study's energy at a charge of +1 isn't plain r²SCAN's, whose self-interaction tends to spread a carrier. The trapped hole's energy is taken from its orbital, as calculated in the same structure without that carrier.", "At a charge of 0, it has 6 O at 2.12 to 2.48 Å, where Al had 6 O at 1.86 to 1.97 Å, and lies 0.5 Å off the site. At a charge of +1, with one unpaired electron and 80% of the atoms' spin on two O, it has 6 O at 2.13 to 2.49 Å, where Al had 6 O at 1.86 to 1.97 Å, and lies 0.5 Å off the site. At a charge of +2, with two unpaired electrons and 82% of the atoms' spin on four O, it has 6 O at 2.14 to 2.45 Å, where Al had 6 O at 1.86 to 1.97 Å, and lies 0.5 Å off the site.", "The defect's own relaxation in HSE06 gained 1.54 eV at +4, 0.20 eV at +3, 0.27 eV at +2, 0.00 eV at +1, 0.01 eV at 0 and 0.04 eV at −1. With self-interaction taken out, the study in r²SCAN traps a hole 1.50 eV from the valence-band top, at a charge of +1. Methods can differ by half an eV or more on such a carrier, even on one structure.", "At a charge of +1 the defect can capture an electron from the conduction-band bottom, which frees 7.41 eV. The atoms then move, by 1.6 amu^½ Å in mass-weighted distance, and give 1.64 eV to phonons, so the emission peaks at 5.77 eV. That relaxation includes its change of +0.10 eV from the first supercell to the larger one in r²SCAN, since that cell changed the two charges' energies unequally. Of the first supercell's 1.54 eV, 0.45 eV is the correction for the cell's size, mostly for the ions' polarisation beyond it. The motion and its forces are only those within the cell. By the forces that set off that motion, the phonons' mean energy is 89 meV, and so the Huang–Rhys factor is 18. That makes the band 0.90 eV wide at half its height in the cold, and 0.93 eV at 300 K. The two states' parabolas cross 5.1 eV up, which is the classical barrier to capture without light. Any error in HSE06's gap passes into these energies. Stiff modes rule the phonons' mean energy, so the Huang–Rhys factor is a lower bound. This hybrid's light, as it's calculated here, wasn't checked against measurement.", "Where La has a partly filled d or f shell, its levels are less sure, since its starting structures and spins come from semilocal functionals, and a hybrid too can misplace such a shell.", "The charge +1 is stable by only 0.10 eV, which is within this method's error, so it may not be stable at all. HSE06 often makes so wide a gap too narrow, by a few tenths of an eV or, in the widest, by over 2 eV, so levels may lie further from one edge or both than is given, and one just inside the true gap may be missed.", "The search can miss holes that are trapped on separate anions, and the hybrid was given a further start for them only where its notes say so, on one choice of atoms. So a state with several holes may lie lower than any here, by some tenths of an eV or more, which would move or add levels on the valence band's side."], "on DD-RSH-CAM": ["Our DFT code then relaxed the perfect cell and seven of the defect's structures in DD-RSH-CAM, on the same lattice. The perfect cell's atoms hardly moved. The valence-band top and the gap of 9.99 eV are DD-RSH-CAM's by our DFT code for the crystal's own cell, whose atoms were relaxed likewise, but on a k-mesh and with its symmetry kept. That widened the gap by 0.01 eV. DD-RSH-CAM's share of exact exchange falls from 100% at short range to 32% at long range, which is the inverse of the crystal's electronic permittivity, and is half way between at 0.3 Å.", "At a charge of +4, some of the holes are in a bond between the host's own O atoms. In DD-RSH-CAM the lowest such bond that we found in the perfect crystal, calculated likewise, has its own level (+2/0) 1.26 eV above the valence-band top. The defect's state in DD-RSH-CAM lies 0.97 eV higher than it would with such holes in such bonds far away (by that bond's energy in the first supercell), so they are taken as the host's, and that method counts no charge from +4 up. Whether a charge more positive than +2 is stable isn't known.", "At each structure's end our DFT code searched for a lower electronic state, with the net spin free. The atoms were held in that search, so it can miss a state that is lower only once they have moved. For the states that count it found none more than 0.03 eV lower.", "With r²SCAN, VASP also relaxed the states that are stable or nearly so in a larger supercell, of 190 atoms whose images lie 12.7 Å apart, and corrected them likewise. That changed their energies by +0.12 eV at +1 and −0.19 eV at 0. DD-RSH-CAM wasn't run in that cell, and its energies at those charges are given the same changes. A still larger cell might move a level by up to as much again, either way. Any other charge takes the change of the nearest one that was repeated without a trapped carrier. Where its own hole is spread and not trapped, that state takes the change of the one without it.", "As the Fermi level rises through the gap, the defect's charge seems to go from +4 to +2, then +1, then 0. (+4/+2) isn't settled, and came out 0.81 eV above the valence-band top and 9.18 eV below the conduction-band bottom. It takes more than one electron at once (negative U), and there the charge +3 lies 0.39 eV higher. (+2/+1) lies 1.85 eV above the valence-band top and 8.14 eV below the conduction-band bottom. (+1/0) lies 1.98 eV above the valence-band top and 8.01 eV below the conduction-band bottom. No negative state was found to be stable in the gap.", "Counting from the valence-band top, the study from r²SCAN's energies, in HSE06's gap of 8.1 eV, has (+1/0) at 1.50 eV. That puts (+1/0) 6.61 eV below HSE06's conduction-band bottom. That study's energy at a charge of +1 isn't plain r²SCAN's, whose self-interaction tends to spread a carrier. The trapped hole's energy is taken from its orbital, as calculated in the same structure without that carrier.", "At a charge of 0, it has 6 O at 2.12 to 2.48 Å, where Al had 6 O at 1.86 to 1.97 Å, and lies 0.5 Å off the site. At a charge of +1, with one unpaired electron and 88% of the atoms' spin on two O, it has 6 O at 2.14 to 2.50 Å, where Al had 6 O at 1.86 to 1.97 Å, and lies 0.5 Å off the site. At a charge of +2, with two unpaired electrons and 70% of the atoms' spin on two O, it has 6 O at 2.15 to 2.48 Å, where Al had 6 O at 1.86 to 1.97 Å, and lies 0.5 Å off the site. At a charge of +4, it has 7 O at 2.17 to 2.63 Å, where Al had 6 O at 1.86 to 1.97 Å, and lies 0.7 Å off the site, and 2 O atoms have moved 0.9 to 1.0 Å off their sites, and two O have formed a bond of 1.42 Å.", "In DD-RSH-CAM some of the charge is in a band at a charge of −1, so that state is left out.", "The defect's own relaxation in DD-RSH-CAM gained 2.92 eV at +4, 0.47 eV at +3, 0.96 eV at +2, 0.44 eV at +1 and 0.03 eV at 0. With self-interaction taken out, the study in r²SCAN traps a hole 1.50 eV from the valence-band top, at a charge of +1. Methods can differ by half an eV or more on such a carrier, even on one structure.", "At a charge of +1 the defect can capture an electron from the conduction-band bottom, which frees 8.01 eV. The atoms then move, by 2.1 amu^½ Å in mass-weighted distance, and give 2.02 eV to phonons, so the emission peaks at 6.00 eV. That relaxation includes its change of +0.10 eV from the first supercell to the larger one in r²SCAN, since that cell changed the two charges' energies unequally. Of the first supercell's 1.92 eV, 0.44 eV is the correction for the cell's size, mostly for the ions' polarisation beyond it. The motion and its forces are only those within the cell. By the forces that set off that motion, the phonons' mean energy is 84 meV, and so the Huang–Rhys factor is 24. That makes the band 0.97 eV wide at half its height in the cold, and 1.01 eV at 300 K. The two states' parabolas cross 4.5 eV up, which is the classical barrier to capture without light. Any error in DD-RSH-CAM's gap passes into these energies. Stiff modes rule the phonons' mean energy, so the Huang–Rhys factor is a lower bound. This hybrid's light, as it's calculated here, wasn't checked against measurement.", "Where La has a partly filled d or f shell, its levels are less sure, since its starting structures and spins come from semilocal functionals, and a hybrid too can misplace such a shell.", "The charge +1 is stable by only 0.06 eV, which is within this method's error, so it may not be stable at all. In our tests on oxides of Zn, Cd or main-group metals, DD-RSH-CAM's gap was usually wider than the measured one, in nine of them by 0.7 eV on average. So this gap may be too wide, and levels may lie nearer one edge or both than is given.", "The search can miss holes that are trapped on separate anions, and the hybrid was given a further start for them only where its notes say so, on one choice of atoms. So a state with several holes may lie lower than any here, by some tenths of an eV or more, which would move or add levels on the valence band's side.", "This La has no valence electron left to give once the defect's charge is 0, so at +4 the further holes are on the host's atoms."]}, "run_times": ["HSE06 single point, with a search for lower states, in our DFT code (80 atoms): 145 s on 8 vCPUs (AMD EPYC).", "HSE06 relaxation, with a search for lower states, in our DFT code (80 atoms): 60 s on 8 vCPUs (AMD EPYC).", "HSE06 band edges of the host in our DFT code (10 atoms): 10 s on 16 vCPUs (AMD EPYC).", "HSE06 relaxation of the host's own cell in our DFT code (10 atoms): 27 s on 8 vCPUs (Intel Xeon).", "HSE06 band edges of the host in our DFT code (10 atoms): 23 s on 8 vCPUs (AMD EPYC).", "HSE06 relaxation, with a search for lower states, in our DFT code, 7 runs (80 atoms): 22 to 44 s each on one H200.", "DD-RSH-CAM single point, with a search for lower states, in our DFT code (80 atoms): 190 s on 8 vCPUs (AMD EPYC).", "DD-RSH-CAM relaxation, with a search for lower states, in our DFT code (80 atoms): 142 s on 8 vCPUs (AMD EPYC).", "DD-RSH-CAM band edges of the host in our DFT code (10 atoms): 16 s on 16 vCPUs (AMD EPYC).", "DD-RSH-CAM relaxation of the host's own cell in our DFT code (10 atoms): 128 s on 8 vCPUs (Intel Xeon).", "DD-RSH-CAM band edges of the host in our DFT code (10 atoms): 110 s on 8 vCPUs (Intel Xeon).", "DD-RSH-CAM relaxation, with a search for lower states, in our DFT code, 7 runs (80 atoms): 29 to 56 s each on one H200.", "HSE06 single point, with a search for lower states, in our DFT code (80 atoms): 12 s on one H200.", "DD-RSH-CAM single point, with a search for lower states, in our DFT code (80 atoms): 23 s on one H200.", "HSE06 single point of a reference in our DFT code, 2 runs (1 to 4 atoms): 11 to 67 s each on 8 vCPUs (AMD EPYC).", "r²SCAN single point, with a search for lower states, in our DFT code, 3 runs (80 atoms): 40 to 83 s each on 8 vCPUs (Intel Xeon).", "r²SCAN single point of a reference in our DFT code, 2 runs (1 to 4 atoms): 3 to 5 s each on 8 vCPUs (AMD EPYC)."]}